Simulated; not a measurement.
{"formula": "In8As7P", "space_group": "F-43m", "property": "lattice thermal conductivity", "of": {"temperature_K": 600}, "method": {"name": "the phonons' Boltzmann equation with three-phonon, four-phonon and isotope scattering, and wave-like tunnelling between branches, on forces from r²SCAN+rVV10", "program": "The DFT code, phono3py 4.13 and FourPhonon 1.3, with our own scripts for the force constants", "known_error": "In our test of r²SCAN near 300 K on 44 crystals that are bonded in three dimensions, it lay typically 13% above single crystals' measured values and 50% above polycrystals', and one in ten was off by a factor of 2."}, "notes": ["The conductivity is the ordered model's. Scattering by disorder is left out, so the disordered alloy's may be several times lower, above all where it mixes unlike masses.", "The conductivity is a mean over directions, for the perfect lattice as it is at 0 K, whether or not that survives to this temperature.", "The force constants were fitted to the forces in 54 randomly displaced supercells, without the long-range forces of Born charges, for which the crystal's gap in r²SCAN+rVV10 is too narrow.", "The strongest bonds set the cubic forces' share, which says little of a loosely held atom.", "The carriers' medians are weighted by the heat that each mode carries, and that of the free path needn't be the product of the other two. These medians follow whichever modes still carry the heat, so more scattering can raise them.", "Branches are counted from the lowest at each wavevector.", "The phonons' mesh has 343 wavevectors, and a listed mode's share of the heat is that of all its equivalent wavevectors together. The modes nearest Γ also stand for the longer waves that the mesh misses, so their shares, and those of the lowest frequencies, depend on the mesh. The four-phonon rates are sampled at random, so the lifetime and share of a mode that is scattered mostly that way can be far off.", "Tunnelling between branches is in the conductivity, and is left out of the shares of the heat and of the medians. Tunnelling isn't calculated again for any figure in grains, with one isotope or without four-phonon scattering.", "The grains' walls are taken to scatter every phonon.", "This cell is nearly made up of copies of a smaller one, whose branches it folds together, so tunnelling's share isn't settled. In our test, on structures that a learned potential relaxed and with its forces, practically pure MgO, Si and AlN in cells of 16 to 64 atoms got 11 to 25% less conductivity than in their own cells, and up to 22% of it counted as tunnelling, against under 1%.", "Wavevectors q are in the reciprocal axes of the conventional cell."], "caution": "The crystal's structure or ground state is in some doubt; see the notes after the results.", "values": {"conductivity_W_per_m_K": 10, "isotopically_pure_conductivity_W_per_m_K": 10, "conductivity_in_100_nm_grains_W_per_m_K": 4.0, "lattice_thermal_diffusivity_mm2_per_s": 6.8, "isochoric_heat_capacity_MJ_per_m3_K": 1.47, "heat_carriers": {"median_free_path_nm": 200, "median_speed_km_per_s": 2.3, "median_lifetime_ps": 110, "percent_of_heat_capacity_that_carries_half_the_heat": 0.7}, "frequency_below_which_heat_is_carried_cm-1": {"50%": 31, "90%": 65}, "percent_of_heat_by_frequency_cm-1": {"0 to 20": 14, "20 to 30": 16, "30 to 40": 37, "40 to 50": 13, "50 to 60": 7, "60 to 70": 3, "70 to 80": 1, "80 to 90": 2, "90 to 100": 2, "over 100": 4}, "percent_of_heat_by_branch": {"1": 24, "2": 25, "3": 26, "4": 3, "5": 3, "6": 1, "7 to 48": 19}, "modes_that_carry_the_most_heat": [{"branch": 3, "at": "q = (1/7, 1/7, 1/7)", "equivalent_wavevectors": 8, "frequency_cm-1": 31, "speed_km_per_s": 4.5, "lifetime_ps": 180, "percent_of_heat": 14.2}, {"branch": 3, "at": "q = (2/7, 0, 0)", "equivalent_wavevectors": 6, "frequency_cm-1": 31, "speed_km_per_s": 3.9, "lifetime_ps": 210, "percent_of_heat": 9.2}, {"branch": 1, "at": "q = (3/7, 1/7, 1/7)", "equivalent_wavevectors": 24, "frequency_cm-1": 28, "speed_km_per_s": 2.2, "lifetime_ps": 120, "percent_of_heat": 5.2}, {"branch": 9, "at": "q = (3/7, 1/7, 1/7)", "equivalent_wavevectors": 24, "frequency_cm-1": 54, "speed_km_per_s": 3.8, "lifetime_ps": 33, "percent_of_heat": 4.1}, {"branch": 2, "at": "q = (2/7, 2/7, 0)", "equivalent_wavevectors": 12, "frequency_cm-1": 28, "speed_km_per_s": 2.4, "lifetime_ps": 150, "percent_of_heat": 4.1}, {"branch": 2, "at": "q = (3/7, 1/7, 1/7)", "equivalent_wavevectors": 24, "frequency_cm-1": 29, "speed_km_per_s": 1.9, "lifetime_ps": 130, "percent_of_heat": 3.9}, {"branch": 2, "at": "q = (1/7, 1/7, 1/7)", "equivalent_wavevectors": 8, "frequency_cm-1": 14, "speed_km_per_s": 1.9, "lifetime_ps": 220, "percent_of_heat": 3.3}, {"branch": 1, "at": "q = (1/7, 1/7, 1/7)", "equivalent_wavevectors": 8, "frequency_cm-1": 14, "speed_km_per_s": 1.9, "lifetime_ps": 220, "percent_of_heat": 3.3}], "heat_capacity_weighted_anharmonic_linewidth_percent_of_frequency": 2.3, "cubic_forces_at_classical_thermal_displacements_percent_of_harmonic": 25, "four_phonon_percent_of_heat_carrying_phonons_scattering": 40, "tunnelling_percent_of_conductivity": null}, "structure": {"cell": {"a": 12.114}, "sites": [["In", "16e", 0.1251, 0.1251, 0.1251], ["In", "16e", 0.6228, 0.6228, 0.6228], ["As", "4a", 0, 0, 0], ["As", "24g", 0.5004, 0.25, 0.25], ["P", "4b", 0.5, 0.5, 0.5]], "relaxed_in": "r²SCAN+rVV10", "starting_structure": "an ordered model of a disordered alloy, made by putting other elements into a structure from the Materials Project or the Crystallography Open Database and relaxing it with the learned potential PET-OMat"}, "ground_state": {"method": "r²SCAN+rVV10", "program": "dft", "energy_above_hull_meV_per_atom": 2, "magnetic_order": "none"}, "notes_on_the_results": {"notes": ["The conductivity would be 79% higher without four-phonon scattering, and unchanged in the relaxation-time approximation.", "Our own correction for the longest sound waves, which phono3py's mesh samples poorly, gives 17% of the conductivity.", "A separate calculation of its harmonic spectrum, by frozen waves, found no imaginary mode at its own wavevectors.", "The remaining notes are on the crystal's structure and ground state.", "In r²SCAN+rVV10, a gap as narrow as this crystal's is often half the real one, or less."]}, "run_times": {"this_property": ["Drawing of randomly displaced supercells: 1 s on 4 vCPUs (Intel Xeon).", "r²SCAN+rVV10 single point, 58 runs: from 19 s (48 atoms, 12 k-points) to 86 s (80 atoms, 12 k-points) on 16 vCPUs (AMD EPYC), summing to 48 min.", "phono3py and FourPhonon, phonon Boltzmann transport with three-phonon scattering and randomly sampled four-phonon processes, after a fit of force constants to given forces (16 atoms, 343 three-phonon q-points): 49 s on 16 vCPUs (AMD EPYC).", "Together these used 13 vCPU-hours."]}}